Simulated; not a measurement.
{"property": "hyperfine couplings of a paramagnetic defect, as ESR and ENDOR would see them", "host": "zinc-blende GaAs", "formula": "GaAs", "defect": "Ga on a site of As next to Mg on a site of Ga", "symbol": "Ga_As–Mg_Ga", "charge": 0, "spin_S": "1/2", "method": "Every coupling is calculated by DFT, and not measured, in the plane-wave PAW program VASP 6.6.1 (a patched build), with the tensors as in Szász, Hornos, Marsman and Gali (Phys. Rev. B 88, 075202). Each is under its method's name: the screened hybrid HSE06; DD-PBE0, an unscreened hybrid with a share of 1/ε∞ = 0.086 of exact exchange (with ε∞ from r²SCAN in our DFT code); the meta-GGA r²SCAN; or the GGA PBEsol. With less exact exchange a trapped carrier tends to spread further. The cell has 216 sites, on r²SCAN's lattice from our DFT code, with one mean-value k-point, a cutoff of 405 eV and the PAW files As_GW, Ga_GW and Mg_pv. The starting structure and the spin came from an earlier search over sites, shapes and spins, in r²SCAN and HSE06 in our DFT code. HSE06 relaxed it at that spin, aiming at forces under 0.05 eV/Å. Each method was then made self-consistent at that one structure and spin, from HSE06's orbitals. To show the one k-point's error, which is probably smaller in the hybrids, PBEsol was also run on a 2×2×2 Monkhorst–Pack mesh. It leaves out the frozen core's polarisation at As, Ga and Mg. No quadrupole coupling is given for Ga, as the field gradient there depends too much on the PAW file or on spin–orbit coupling. The calculation is scalar-relativistic, with no spin–orbit coupling, and so has no g shift and no orbital term. It has no vibrations either. Nuclear spins, moments and abundances are from EasySpin's table, after Stone (IAEA INDC(NDS)-0658 and 0650).", "lab_check": "For nuclei other than transition-metal guests' own, the method passed its check against 73 measured couplings of 45 centres: HSE06's median error in a coupling's size was 7%, with 65 within 30%. DD-PBE0's was 7%, r²SCAN's 10% and PBEsol's 19%. HSE06's median error in 16 measured quadrupole couplings' sizes was 8%, and 58 of 71 centres had the point group of their source's model. Signs weren't checked, and many of the measured values were read from abstracts or from others' tables. Another 8 measured centres have no finished calculation.", "known_error": "In tests in HSE06 on a few centres, the largest coupling of the atom with the most spin changed by up to 7% in a cell twice as large (5 centres, in SiC, AlN, Si₃N₄ and HfO₂), by up to 3% with a higher cutoff and finer grids (9 centres), and by under 1% when relaxed further (10). In the first two of those tests, weaker couplings changed by up to 11% and 6%. All of those were at the Γ point. For five more centres in smaller cells of InGaZnO₄, In₂O₃ and ZnO, three of them at a mean-value point, the higher cutoff and finer grids changed none by over 4%. In narrower gaps the spin reaches further, and the errors are larger: for Se⁺ in Si, in PBEsol, 512 sites on a mesh changed the nearest Si's coupling by about 20%, and a weaker one by over a factor of two. Each PAW file was tested on a few small radicals or free ions, against all-electron X2C in PySCF in the same functional, with the coupling's operator by our own code. Each isotope below has VASP's error in a for the worst test with s-like spin, and for the worst with pure p or d spin, whose a comes from polarisation alone, where there was such a test. Those errors are percentages of the all-electron HSE06 value, and a positive one lies on the side away from zero. With p or d spin, much of r²SCAN's and PBEsol's difference from HSE06 in a is this error in the core's treatment, so b and the atoms' spins compare the functionals more fairly. The field gradients weren't tested in that way. Quadrupole couplings of B, Zn, Ga, Ge and In may be somewhat off. Searching 61 defects again, with three times the random moves, found a lower state at 7 of their 183 stable charges (4%).", "definitions": "Couplings are for H = S·A·I, with the state's whole spin S, and include the sign of the isotope's magnetic moment. The isotropic part a is the contact term. The axial part b is half of the dipolar principal value of largest size, so an axial tensor has a + 2b along its axis and a − b across it. At g = 2, 28.0 MHz splits a line by 1 mT. Vzz is the electric field gradient's principal value of largest size, and η is |Vxx − Vyy|/|Vzz|. In the methods other than HSE06, b and Vzz are from the principal values whose axes lie nearest to HSE06's. An atom's spin is the net spin, in electrons, of all the space that is nearer to it than to any other atom, so a vacancy's is shared among its neighbours. The parts by angular momentum are those within its PAW sphere, which misses much of a diffuse orbital and can take in some of a neighbour's. Places are in Å from the defect's middle. They and the axes are in the Cartesian frame of the primitive cell below. A small v is a vacancy.", "notes": ["Its relaxation ended with a force of 0.20 eV/Å.", "In HSE06 15% of the net spin lies on the half of the cell's atoms that are furthest from the defect and from its main spins, so its couplings probably depend on the cell's size.", "In PBEsol the largest coupling of the atom with the most spin differs between the one k-point and the mesh by 38% of the larger, so the other methods' values may be rough too."], "structure_in_HSE06": {"in_words": "One Mg lies on a 4-fold site of Ga, with 3 As at 2.51 to 2.52 Å and 1 Ga at 2.99 Å. One Ga lies 0.47 Å from a 4-fold site of As, with 3 Ga at 2.39 to 2.49 Å and 1 Mg at 2.99 Å. Those two atoms are 2.99 Å apart.", "atoms_as_element_x_y_z_spin": ["Mg -0.88 0.88 0.84 0.00", "Ga 0.88 -0.88 -0.84 0.21", "Ga 2.02 -2.02 0.93 0.00", "Ga 1.96 0.99 -2.06 0.12", "Ga -0.99 -1.98 -2.06 0.12", "As -2.28 2.28 -0.70 0.00", "As -2.25 -0.71 2.24 0.01", "As 0.71 2.25 2.24 0.01"]}, "spin_on_all_atoms_by_element": {"HSE06": {"As": 0.46, "Ga": 0.54, "Mg": 0.0}, "DD-PBE0": {"As": 0.51, "Ga": 0.49, "Mg": 0.0}, "r²SCAN": {"As": 0.51, "Ga": 0.49, "Mg": 0.0}, "PBEsol": {"As": 0.55, "Ga": 0.45, "Mg": 0.01}, "PBEsol on the mesh": {"As": 0.55, "Ga": 0.44, "Mg": 0.01}}, "isotopes": {"⁶⁹Ga": {"I": "3/2", "γ/2π_MHz/T": 10.248, "Q_barn": 0.171, "natural_abundance_percent": 60.108, "tests_on_radicals": {"with s-like spin": {"all_electron_a_in_HSE06_MHz": 1783, "VASP's_error_percent": {"HSE06": 1, "r²SCAN": -4, "PBEsol": 1}}, "with pure p spin": {"all_electron_a_in_HSE06_MHz": -310, "VASP's_error_percent": {"HSE06": 6, "r²SCAN": 39, "PBEsol": 2}}, "VASP's_error_in_b_in_HSE06_percent": 3}}, "²⁵Mg": {"I": "5/2", "γ/2π_MHz/T": -2.608, "Q_barn": 0.199, "natural_abundance_percent": 10.0, "tests_on_radicals": {"with s-like spin": {"all_electron_a_in_HSE06_MHz": -177, "VASP's_error_percent": {"HSE06": 0, "r²SCAN": -6, "PBEsol": 0}}, "VASP's_error_in_b_in_HSE06_percent": 1}}, "⁷⁵As": {"I": "3/2", "γ/2π_MHz/T": 7.315, "Q_barn": 0.314, "natural_abundance_percent": 100.0, "tests_on_radicals": {"with s-like spin": {"all_electron_a_in_HSE06_MHz": 1127, "VASP's_error_percent": {"HSE06": 2, "r²SCAN": -3, "PBEsol": 3}}, "with pure p spin": {"all_electron_a_in_HSE06_MHz": -25.0, "VASP's_error_percent": {"HSE06": 43, "r²SCAN": 218, "PBEsol": -30}}, "VASP's_error_in_b_in_HSE06_percent": 1}}}, "about_the_shells": "No symmetry was imposed on the runs. The approximate point group has those of the crystal's operations that keep the nearby atoms within 0.07 Å (0.2 Å in a flexible network, if its bonds match), and the main spins and their couplings within 15%, in HSE06 or on a mesh if one was run. Spins and tensors are averaged over it, since the supercell and its k-point often have less symmetry than the defect. Where they split like nuclei by more than that, the group found is too low. A shell is the nuclei of one element that lie about as far from the defect's middle and whose principal values match within about 5% of the largest, by symmetry or by chance. Its values are their mean, and its place, neighbours and axis are those of one of them. Only the defect's own atoms, those with the most spin and the most strongly coupled are given, and none that lies nearly as close to the defect's image in the next cell. The values are for one frozen structure, whose spin can be gathered on fewer atoms than ESR finds. A real centre that hops or tunnels between like distortions shows their average, and one on another of the host's sites may differ.", "approximate_point_group": "Cs", "shells": [{"nucleus": "⁶⁹Ga", "count": 1, "role": "the defect's own and the one with the most spin in HSE06", "caution": "Some of these results are doubtful; see the notes after them.", "place_Å": "0.88 -0.88 -0.84", "neighbours": "3 Ga at 2.39 to 2.49 Å and 1 Mg at 2.99 Å", "spin_on_each_atom": {"HSE06": 0.211, "DD-PBE0": 0.179, "r²SCAN": 0.183, "PBEsol": 0.15, "PBEsol on the mesh": 0.147}, "spin_in_its_sphere_in_HSE06": {"s": -0.002, "p": 0.188, "d": 0.008}, "isotropic_a_MHz": {"HSE06": -101, "DD-PBE0": -63.1, "r²SCAN": -112, "PBEsol": -24.3, "PBEsol on the mesh": -23.4}, "axial_b_MHz": {"HSE06": 77.7, "DD-PBE0": 64.1, "r²SCAN": 70.8, "PBEsol": 51.9, "PBEsol on the mesh": 38.1}, "principal_values_in_HSE06_MHz": [-185, -172, 54.5], "axis_of_b_in_HSE06": "0.71 0.71 0.00", "notes_on_the_results": {"caution": ["Between the one k-point and the mesh, PBEsol differs by over a third in this shell's largest hyperfine coupling, so every method is rough there."]}}, {"nucleus": "²⁵Mg", "count": 1, "role": "the defect's own", "place_Å": "-0.88 0.88 0.84", "from_the_nearest_atom_with_the_most_spin_Å": 2.99, "neighbours": "3 As at 2.51 to 2.52 Å and 1 Ga at 2.99 Å", "spin_on_each_atom": {"HSE06": 0.002, "DD-PBE0": 0.004, "r²SCAN": 0.001, "PBEsol": 0.006, "PBEsol on the mesh": 0.007}, "isotropic_a_MHz": {"HSE06": 0.96, "DD-PBE0": 0.76, "r²SCAN": 0.83, "PBEsol": 0.36, "PBEsol on the mesh": 0.28}, "axial_b_MHz": {"HSE06": 0.03, "DD-PBE0": 0.04, "r²SCAN": 0.05, "PBEsol": 0.05, "PBEsol on the mesh": -0.02}, "principal_values_in_HSE06_MHz": [1.01, 0.95, 0.91], "quadrupole_coupling_eQVzz/h_MHz": {"HSE06": 20.2, "DD-PBE0": 19.1, "r²SCAN": 19.3, "PBEsol": 17.6, "PBEsol on the mesh": 18.0}, "η_in_HSE06": 0.04}, {"nucleus": "⁶⁹Ga", "count": 2, "place_Å": "-0.99 -1.98 -2.06", "from_the_nearest_atom_with_the_most_spin_Å": 2.49, "neighbours": "3 As at 2.42 to 2.48 Å and 1 Ga at 2.49 Å", "spin_on_each_atom": {"HSE06": 0.119, "DD-PBE0": 0.099, "r²SCAN": 0.103, "PBEsol": 0.082, "PBEsol on the mesh": 0.072}, "spin_in_its_sphere_in_HSE06": {"s": 0.01, "p": 0.093, "d": 0.01}, "isotropic_a_MHz": {"HSE06": 128, "DD-PBE0": 117, "r²SCAN": 103, "PBEsol": 117, "PBEsol on the mesh": 93.0}, "axial_b_MHz": {"HSE06": 40.2, "DD-PBE0": 32.7, "r²SCAN": 36.1, "PBEsol": 26.2, "PBEsol on the mesh": 22.5}, "principal_values_in_HSE06_MHz": [208, 88.9, 86.2], "axis_of_b_in_HSE06": "0.60 0.59 0.54"}, {"nucleus": "⁶⁹Ga", "count": 1, "caution": "Some of these results are doubtful; see the notes after them.", "place_Å": "2.02 -2.02 0.93", "from_the_nearest_atom_with_the_most_spin_Å": 2.39, "neighbours": "1 Ga at 2.39 Å and 3 As at 2.44 to 2.48 Å", "spin_on_each_atom": {"HSE06": -0.003, "DD-PBE0": 0.0, "r²SCAN": -0.003, "PBEsol": 0.002, "PBEsol on the mesh": 0.017}, "spin_in_its_sphere_in_HSE06": {"s": -0.005, "p": -0.006, "d": 0.005}, "isotropic_a_MHz": {"HSE06": -69.2, "DD-PBE0": -50.9, "r²SCAN": -49.5, "PBEsol": -37.1, "PBEsol on the mesh": -4.98}, "axial_b_MHz": {"HSE06": -1.38, "DD-PBE0": -0.88, "r²SCAN": -1.38, "PBEsol": -0.66, "PBEsol on the mesh": 5.15}, "principal_values_in_HSE06_MHz": [-72.0, -68.0, -67.7], "axis_of_b_in_HSE06": "0.57 -0.57 0.59", "notes_on_the_results": {"caution": ["Between the one k-point and the mesh, PBEsol differs by over a third in this shell's largest hyperfine coupling, so every method is rough there."]}}, {"nucleus": "⁷⁵As", "count": 2, "place_Å": "3.43 2.30 -0.59", "from_the_nearest_atom_with_the_most_spin_Å": 4.08, "neighbours": "4 Ga at 2.45 to 2.47 Å", "spin_on_each_atom": {"HSE06": 0.057, "DD-PBE0": 0.053, "r²SCAN": 0.054, "PBEsol": 0.049, "PBEsol on the mesh": 0.038}, "spin_in_its_sphere_in_HSE06": {"s": 0.001, "p": 0.032, "d": 0.001}, "isotropic_a_MHz": {"HSE06": 17.2, "DD-PBE0": 12.6, "r²SCAN": 23.7, "PBEsol": 14.1, "PBEsol on the mesh": 12.5}, "axial_b_MHz": {"HSE06": 22.6, "DD-PBE0": 21.1, "r²SCAN": 21.9, "PBEsol": 19.1, "PBEsol on the mesh": 13.8}, "principal_values_in_HSE06_MHz": [62.5, -6.44, -4.29], "axis_of_b_in_HSE06": "0.71 0.68 0.17", "quadrupole_coupling_eQVzz/h_MHz": {"HSE06": -25.7, "DD-PBE0": -23.7, "r²SCAN": -23.9, "PBEsol": -21.6, "PBEsol on the mesh": -15.8}, "η_in_HSE06": 0.85}, {"nucleus": "⁷⁵As", "count": 2, "place_Å": "3.38 -0.56 -3.39", "from_the_nearest_atom_with_the_most_spin_Å": 3.59, "neighbours": "4 Ga at 2.46 to 2.49 Å", "spin_on_each_atom": {"HSE06": 0.04, "DD-PBE0": 0.035, "r²SCAN": 0.037, "PBEsol": 0.031, "PBEsol on the mesh": 0.026}, "spin_in_its_sphere_in_HSE06": {"s": 0.002, "p": 0.021, "d": 0.001}, "isotropic_a_MHz": {"HSE06": 26.9, "DD-PBE0": 22.7, "r²SCAN": 31.3, "PBEsol": 22.6, "PBEsol on the mesh": 18.9}, "axial_b_MHz": {"HSE06": 15.3, "DD-PBE0": 13.6, "r²SCAN": 14.5, "PBEsol": 11.9, "PBEsol on the mesh": 9.11}, "principal_values_in_HSE06_MHz": [57.6, 12.6, 10.5], "axis_of_b_in_HSE06": "0.81 0.00 -0.59", "quadrupole_coupling_eQVzz/h_MHz": {"HSE06": 30.2, "DD-PBE0": 28.0, "r²SCAN": 27.8, "PBEsol": 25.8, "PBEsol on the mesh": 23.0}, "η_in_HSE06": 0.38}, {"nucleus": "⁷⁵As", "count": 2, "caution": "Some of these results are doubtful; see the notes after them.", "place_Å": "6.28 5.11 -0.59", "from_the_nearest_atom_with_the_most_spin_Å": 8.07, "neighbours": "4 Ga at 2.45 to 2.46 Å", "spin_on_each_atom": {"HSE06": 0.021, "DD-PBE0": 0.022, "r²SCAN": 0.022, "PBEsol": 0.022, "PBEsol on the mesh": 0.015}, "spin_in_its_sphere_in_HSE06": {"p": 0.013}, "isotropic_a_MHz": {"HSE06": 5.53, "DD-PBE0": 3.33, "r²SCAN": 8.71, "PBEsol": 4.3, "PBEsol on the mesh": 5.4}, "axial_b_MHz": {"HSE06": 8.56, "DD-PBE0": 9.0, "r²SCAN": 9.15, "PBEsol": 9.05, "PBEsol on the mesh": 5.42}, "principal_values_in_HSE06_MHz": [22.7, -3.2, -2.85], "axis_of_b_in_HSE06": "0.70 0.69 0.17", "quadrupole_coupling_eQVzz/h_MHz": {"HSE06": -9.62, "DD-PBE0": -9.81, "r²SCAN": -9.47, "PBEsol": -9.89, "PBEsol on the mesh": -3.54}, "η_in_HSE06": 0.21, "notes_on_the_results": {"caution": ["Between the one k-point and the mesh, PBEsol differs by over a third in this shell's quadrupole coupling, so every method is rough there."]}}, {"nucleus": "⁶⁹Ga", "count": 2, "place_Å": "4.81 0.88 -4.83", "from_the_nearest_atom_with_the_most_spin_Å": 5.88, "neighbours": "4 As at 2.46 to 2.49 Å", "spin_on_each_atom": {"HSE06": 0.015, "DD-PBE0": 0.014, "r²SCAN": 0.015, "PBEsol": 0.013, "PBEsol on the mesh": 0.011}, "spin_in_its_sphere_in_HSE06": {"s": 0.001, "p": 0.012, "d": 0.002}, "isotropic_a_MHz": {"HSE06": 11.8, "DD-PBE0": 11.3, "r²SCAN": 12.1, "PBEsol": 13.6, "PBEsol on the mesh": 12.8}, "axial_b_MHz": {"HSE06": 5.43, "DD-PBE0": 4.93, "r²SCAN": 5.32, "PBEsol": 4.33, "PBEsol on the mesh": 3.54}, "principal_values_in_HSE06_MHz": [22.6, 6.56, 6.08], "axis_of_b_in_HSE06": "0.61 0.60 -0.52"}], "agreement_between_methods": {"about": "Each is against HSE06. The overlap is 1 − Σ|s − s′|/Σ(|s| + |s′|) over all atoms, and is 1 where their spins are the same. The counts and the mean are over the shells above that have a principal value of 5 MHz or more in HSE06, and the mean is of the changes' sizes, in the principal value whose axis lies nearest to that of HSE06's largest.", "DD-PBE0": {"overlap_of_the_atoms'_spins": 0.91, "shells_with_the_same_sign_of_a": "7 of 7", "same_strongest_shell": true, "mean_change_in_the_largest_principal_value_percent": 15}, "r²SCAN": {"overlap_of_the_atoms'_spins": 0.93, "shells_with_the_same_sign_of_a": "7 of 7", "same_strongest_shell": false, "mean_change_in_the_largest_principal_value_percent": 11}, "PBEsol": {"overlap_of_the_atoms'_spins": 0.83, "shells_with_the_same_sign_of_a": "7 of 7", "same_strongest_shell": true, "mean_change_in_the_largest_principal_value_percent": 23}}, "host_crystal": {"space_group": "F-43m", "primitive_cell_Å": ["2.8340 -2.8341 0.0000", "-2.8340 0.0000 -2.8340", "2.8340 2.8341 0.0000"], "supercell_matrix": [[3, 6, 3], [3, 0, 3], [3, 0, -3]], "nearest_image_Å": 17}, "run_times": ["a rough start in PBEsol or PBEsol+U, an HSE06 relaxation, and the couplings in HSE06 and then in the three other methods, and in PBEsol on a mesh, in VASP (216 atoms): 56,741 s on 32 vCPUs (AMD EPYC)."]}